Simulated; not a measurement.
{"formula": "Hf3Rh2Cu", "space_group": "P4/mmm", "property": "electric field gradients and quadrupole couplings", "method": {"name": "r²SCAN", "program": "dft", "known_error": "In our tests on 74 crystals, 83 quadrupole couplings of various elements lay typically 10% from the measured ones, and within 25% four times in five, though small ones can be far off."}, "notes": ["The gradients are for atoms at rest. Vzz is the tensor's principal value of largest size. A coupling is the size of eQVzz/h, for the isotope's tabulated quadrupole moment Q (Stone, IAEA, INDC(NDS)-0833, 2021). A site's number counts its element's sites in the structure's order.", "Spin–orbit coupling is left out, which can move the gradients at and beside Hf. In our tests it moved some heavy elements' by next to nothing, and Bi's in Bi₂Se₃ by over half."], "caution": "Some of these results are doubtful; see the notes after them.", "values": {"sites": {"Hf1": {"Vzz_1e21_V_per_m2": 2.54, "asymmetry": 0.0, "isotope": "177Hf", "quadrupole_coupling_size_MHz": 207, "highest_NQR_line_MHz": 44.4}, "Hf2": {"Vzz_1e21_V_per_m2": -2.43, "asymmetry": 0.0, "isotope": "177Hf", "quadrupole_coupling_size_MHz": 198, "highest_NQR_line_MHz": 42.5}, "Rh": {"Vzz_1e21_V_per_m2": -2.48, "asymmetry": 0.0}, "Cu": {"Vzz_1e21_V_per_m2": 1.77, "asymmetry": 0.0, "Vzz_axis": "along c", "isotope": "63Cu", "quadrupole_coupling_size_MHz": 9.41, "highest_NQR_line_MHz": 4.71}}}, "structure": {"cell": {"a": 3.263, "c": 9.606}, "sites": [["Hf", "1a", 0, 0, 0], ["Hf", "2g", 0, 0, 0.3346], ["Rh", "2h", 0.5, 0.5, 0.1664], ["Cu", "1d", 0.5, 0.5, 0.5]], "relaxed_in": "r²SCAN", "starting_structure": "a calculated one from the Alexandria database"}, "ground_state": {"method": "r²SCAN", "program": "dft", "energy_above_hull_meV_per_atom": 52, "magnetic_order": "none"}, "notes_on_the_results": {"notes": ["By Löwdin's projections, Cu's d orbitals hold 9.64 electrons, and dxy + dx²−y² − (dxz + dyz)/2 − dz² is −0.02, with z along the axis of Vzz. These counts move charge from anions to cations, so they compare only between sites with like neighbours, and to about 0.03 electron. A positive imbalance makes Vzz more positive, but uneven p orbitals, which aren't counted, often outweigh it.", "At Hf1, Hf2 and Rh, a coarser mesh of k-points may change the gradient by up to a quarter, or by 0.04 × 10²¹ V/m² where it is small."]}, "run_times": {"this_property": ["r²SCAN single point with electric field gradients (6 atoms, 3,888 k-points): 19 s on 16 vCPUs (AMD EPYC).", "r²SCAN single point with electric field gradients (6 atoms, 1,800 k-points): 33 s on 4 vCPUs (AMD EPYC).", "r²SCAN single point (6 atoms, 864 k-points): 23 s on 4 vCPUs (AMD EPYC).", "Together these used 8.8 vCPU-minutes."]}}